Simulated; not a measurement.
{"formula": "ZrTi2Ru", "space_group": "Immm", "property": "Mössbauer parameters", "of": {"nucleus": "99Ru"}, "method": {"name": "r²SCAN", "program": "dft", "known_error": "In our tests its isomer shifts missed 11 measured ones by 0.06 mm/s on average, of a range of 1.9."}, "notes": ["The parameters are for atoms at rest. Velocities are for the γ ray of 89.4 keV. The coupling is eQVzz, for the excited level's tabulated quadrupole moment Q of +231 mb (Stone, IAEA, INDC(NDS)-0833, 2021).", "The isomer shift is against Ru metal, from the density at the nucleus by a straight line that is fitted to the measured shifts of 11 sites. Four of those are complex ions, which we calculated in salts of our own choice. We haven't compared this nucleus's calculated couplings with measured ones."], "structure": {"cell": {"a": 3.163, "b": 4.644, "c": 9.387}, "sites": [["Zr", "2a", 0, 0, 0], ["Ti", "4j", 0.5, 0, 0.2758], ["Ru", "2c", 0.5, 0.5, 0]], "relaxed_in": "r²SCAN", "starting_structure": "a calculated one from the Alexandria database"}, "values": {"sites": {"Ru": {"isomer_shift_mm_per_s": 0.13, "quadrupole_coupling_mm_per_s": 0.16, "Vzz_1e21_V_per_m2": 2.09, "asymmetry": 0.3, "Vzz_axis": "along c"}}}, "ground_state": {"method": "r²SCAN", "program": "dft", "energy_above_hull_meV_per_atom": 49, "magnetic_order": "none"}, "notes_on_the_results": {"notes": ["By Löwdin's projections, Ru's d orbitals hold 7.45 electrons, and dxy + dx²−y² − (dxz + dyz)/2 − dz² is 0.00, with z along the axis of Vzz. These counts move charge from anions to cations, so they compare only between sites with like neighbours, and to about 0.03 electron. A positive imbalance makes Vzz more positive, but uneven p orbitals, which aren't counted, often outweigh it."]}, "run_times": {"this_property": ["r²SCAN single point with electric field gradients, 2 runs (4 atoms): 13 s (6,000 k-points) and 29 s (15,552 k-points) on 16 vCPUs (AMD EPYC).", "r²SCAN single point (4 atoms, 3,000 k-points): 23 s on 4 vCPUs (AMD EPYC).", "Together these used 13 vCPU-minutes."]}}